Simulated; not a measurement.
{"material": "K₀.₅Ag₀.₅SbO₃/LaAl₀.₂₅Lu₀.₇₅O₃ on KTa₀.₇₅Nb₀.₂₅O₃(001)", "family": "junctions of perovskite oxides", "design": {"substrate": "KTa0.75Nb0.25O3", "face": "001", "first": "K0.5Ag0.5SbO3", "second": "LaAl0.25Lu0.75O3"}, "method": "PAW at 520 eV. Each layer is relaxed in r²SCAN as a strained bulk crystal. Its band edges are those of a dielectric-dependent hybrid, which is PBE0 with its share of exact exchange set once to the inverse of the layer's electronic permittivity in r²SCAN. r²SCAN adds the shifts from a finer k-mesh and from spin–orbit coupling. The potentials at the atoms of an r²SCAN superlattice line up the two layers, whose middles are held while the interfaces relax, and the barriers are the mean of its two interfaces'.", "check_against_measurements": {"summary": "The barrier for holes was compared with five measured junctions (Schafranek et al., 2011; Treske et al., 2015; Baniecki et al., 2017; Kim et al., 2019; Hoffmann et al., 2026), which are too few for a verdict. Two of the five are photoemission values that their authors think 0.3 and 0.4 eV too small, and two more junctions were left out since laboratories disagree. Its mean error was 0.58 eV in a value, more than the measured values' mean size of 0.34 eV, and 0.43 eV in a change between two junctions, which beats predicting no change (0.73 eV) only through one of the five. Two barriers calculated as 1.1 eV were measured as 0.16 and 0.30 eV, and one calculated as −0.54 eV as 0.15 eV. HSE06, which hadn't been chosen beforehand, did better on the same five, with 0.37 eV in a value and 0.16 eV in a change. The barrier for electrons did worse than predicting no change, with a mean error of 1.2 eV on six junctions, whose values were derived from valence offsets and gaps, or from tunnelling fits that their authors call underestimates (Kim et al., 2017 and 2019; Cho et al., 2021). Alloys and the gaps are unchecked.", "properties": {"barrier for holes": {"bar": "missed, with too few cases, an error in a change of 0.43 eV, against a bar of 0.35 and 0.73 for predicting no change, and an error in a value of 0.58 eV, against a bar of 0.17", "least_change_taken_as_resolved": "0.75 eV"}}, "failed": {"barrier for electrons": "an error in a change of 0.83 eV, against a bar of 0.13 and 0.27 for predicting no change"}}, "no_result": "The superlattice has next to no gap in r²SCAN, so electrons cross between its layers, and its potential doesn't give the offsets.", "run_times": ["r²SCAN relaxation of a strained layer in the DFT code, 4 runs (20 atoms): 43 to 149 s each on 16 vCPUs (Intel Xeon).", "r²SCAN bands and permittivity of a strained layer in the DFT code, 2 runs (20 atoms): 129 to 243 s each on 16 vCPUs (Intel Xeon).", "r²SCAN relaxation of the superlattice (120 atoms): 435 s on 16 vCPUs (Intel Xeon).", "r²SCAN, HSE06, dielectric-dependent hybrid and spin–orbit levels of a strained layer in the DFT code, 2 runs (20 atoms): 231 to 274 s each on 16 vCPUs (Intel Xeon)."]}